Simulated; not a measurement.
{"formula": "C15H13Br2MnN3", "space_group": "P-1", "property": "magnetic ordering temperature, exchange couplings and magnons", "method": {"name": "r²SCAN+rVV10 fit to collinear orders' energies, with a classical Monte Carlo", "program": "The DFT code and UppASD 6.0.2", "known_error": "On insulators in our tests, it came within a quarter of the measured ordering temperature for 8 of 17, and was mostly too high."}, "notes": ["The couplings are from the energies of collinear orders, with the relaxed crystal held. 11 runs were made, in cells of up to 136 atoms. The k-meshes have 8 to 18 points.", "The Curie–Weiss temperature is much rougher than an ordering temperature, and can have the wrong sign where couplings compete.", "A coupling's neighbours are the number of such pairs that an atom of its first site has, on average.", "With the same couplings, quantum spins S would have mean-field and Curie–Weiss temperatures (S + 1)/S times as large as these classical ones.", "For Cr, Mn, Fe and Ni, r²SCAN's couplings are about 1.2 to 2.2 times too strong (judging by Alaei et al., arXiv:2504.15764). Classical spins order too low, which partly hides that in the temperature.", "The remaining notes are on the crystal's structure and ground state.", "Without a U, the gap in r²SCAN+rVV10 of a compound with moments on an open d shell can be several times too narrow.", "r²SCAN+rVV10 can choose the wrong magnetic order, or give one to a crystal that really has none."], "values": {"neel_temperature_K": null, "mean_field_temperature_K": null, "curie_weiss_temperature_K": -28, "model_keeps_the_order": true, "magnon_bandwidth_meV": null, "mean_spins_with_what_they_induce_μB": {"Mn": 5.0}, "chief_couplings": [{"pair": "Mn–Mn", "distance_Å": 3.71, "neighbours": 1, "spins": "opposed", "J_meV": -7.04}, {"pair": "Mn–Mn", "distance_Å": 6.94, "neighbours": 1, "spins": "opposed", "J_meV": -0.18}, {"pair": "Mn–Mn", "distance_Å": 8.31, "neighbours": 1, "spins": "opposed", "J_meV": -0.03}]}, "structure": {"cell": {"a": 8.802, "b": 9.824, "c": 9.744, "alpha": 103.35, "beta": 109.67, "gamma": 97.33}, "sites": [["N", "2i", 0.0209, 0.0049, 0.2181], ["N", "2i", 0.0211, 0.2905, 0.2805], ["N", "2i", 0.329, 0.2579, 0.4554], ["H", "2i", 0.0131, 0.0992, 0.7853], ["H", "2i", 0.0179, 0.6194, 0.6814], ["H", "2i", 0.0364, 0.406, 0.0605], ["H", "2i", 0.124, 0.0148, 0.1921], ["H", "2i", 0.2456, 0.1637, 0.0258], ["H", "2i", 0.2441, 0.6467, 0.905], ["H", "2i", 0.259, 0.7075, 0.3876], ["H", "2i", 0.2865, 0.4918, 0.0155], ["H", "2i", 0.267, 0.5931, 0.5923], ["H", "2i", 0.4782, 0.0796, 0.1862], ["H", "2i", 0.436, 0.5193, 0.8122], ["H", "2i", 0.48, 0.822, 0.1254], ["H", "2i", 0.4752, 0.1947, 0.6307], ["Mn", "2i", 0.0874, 0.1617, 0.4597], ["C", "2i", 0.1107, 0.9525, 0.8838], ["C", "2i", 0.1121, 0.8066, 0.8508], ["C", "2i", 0.1564, 0.3979, 0.1342], ["C", "2i", 0.1666, 0.3374, 0.2502], ["C", "2i", 0.2434, 0.0501, 0.0045], ["C", "2i", 0.2444, 0.76, 0.9375], ["C", "2i", 0.2992, 0.4477, 0.1096], ["C", "2i", 0.3218, 0.3227, 0.3447], ["C", "2i", 0.3741, 0.003, 0.0934], ["C", "2i", 0.375, 0.8577, 0.0596], ["C", "2i", 0.3751, 0.6977, 0.4659], ["C", "2i", 0.3796, 0.6353, 0.5788], ["C", "2i", 0.4521, 0.4385, 0.2022], ["C", "2i", 0.4668, 0.3759, 0.3213], ["C", "2i", 0.4756, 0.2488, 0.5455], ["Br", "2i", 0.0894, 0.3675, 0.6839], ["Br", "2i", 0.2197, 0.9787, 0.5897]], "relaxed_in": "r²SCAN+rVV10", "starting_structure": "a measured one from the Crystallography Open Database"}, "ground_state": {"method": "r²SCAN+rVV10", "program": "dft", "energy_above_hull_meV_per_atom": 176, "magnetic_order": "antiferromagnetic"}, "notes_on_the_results": {"notes": ["They are fitted to E = −Σ J e·e over pairs of unit vectors, so a positive J favours parallel spins. There are 4 couplings, out to 8.3 Å, which take in those of longer bonds. Of the couplings, 1 is too small to tell from none, and taken as none. The fit misses the energies by 0.01 meV per spin, where those energies span 7.3 meV per spin.", "All of one atom's couplings add up to: Mn +7.26 meV. In such a sum each counts as positive where it favours this order. In the model, parallel spins lie 7.3 meV per spin above this order, with the structure held.", "In the model this order is stable against every small turn, so no spiral, canting or other order lies lower.", "In a classical Monte Carlo (UppASD) it is disordered even at a twenty-fifth of the 28 K of mean field, so no ordering temperature or magnons are given. Its couplings of over a twentieth of the strongest join the spins only into small groups."]}, "run_times": {"this_property": ["r²SCAN+rVV10 single point, 11 runs (spin-polarised): from 22 s (68 atoms, 18 k-points) to 67 s (136 atoms, 8 k-points) on 16 vCPUs, summing to 7.7 min.", "UppASD, classical Heisenberg Monte Carlo temperature scan with the model's ground state and spin waves (2 spins and 3 couplings per cell, supercells of some thousands of spins): 8 s on 16 vCPUs (AMD EPYC).", "Together these used 2.1 vCPU-hours."]}}